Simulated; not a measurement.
{"formula": "Li2BaP2O7", "space_group": "C2/c", "property": "elastic stiffness", "method": {"name": "r²SCAN, from the stresses under strains of about 1% with the atoms relaxed, at 0 K", "program": "dft", "known_error": "In our tests of r²SCAN on semiconductors and insulators without moments, the bulk modulus was typically 6% from the measured one (167 crystals), and the shear modulus 4%, mostly too high (57)."}, "notes": ["The constants are the independent ones, in Voigt's notation, with x along a and y in the plane of a and b.", "The first three moduli are a polycrystal's, as Hill's means of Reuss's and Voigt's bounds, and they give the sound speeds and the Debye temperature. The hydrostatic bulk modulus is a single crystal's, in the limit of zero pressure. The minimum conductivity is Cahill's estimate of what vibrations alone would carry in the same solid fully disordered, at high temperature, and isn't the crystal's.", "An elastically stable crystal can still have unstable vibrations.", "The remaining notes are on the crystal's structure and ground state.", "The gap in r²SCAN is typically 20 to 30% too narrow, by our tests."], "values": {"bulk_modulus_GPa": 61.7, "shear_modulus_GPa": 37.5, "young_modulus_GPa": 93.5, "poisson_ratio": 0.25, "elastically_stable": true, "elastic_constants_GPa": {"C11": 92.6, "C12": 34.9, "C13": 43.4, "C22": 110, "C23": 41.3, "C33": 118, "C44": 46.6, "C55": 38.9, "C66": 37.4, "C15": -1.9, "C25": 1.6, "C35": 1.2, "C46": 2.1}, "density_g_per_cm3": 3.62, "hydrostatic_bulk_modulus_GPa": 61.3, "bulk_modulus_bounds_GPa": [61.3, 62.1], "shear_modulus_bounds_GPa": [37.0, 37.9], "universal_anisotropy_index": 0.14, "bulk_over_shear_modulus": 1.65, "young_moduli_along_x_y_z_GPa": [72.4, 90.1, 90.9], "linear_compressibilities_along_x_y_z_per_TPa": [6.85, 5.4, 4.07], "longitudinal_sound_speed_km_per_s": 5.55, "transverse_sound_speed_km_per_s": 3.22, "mean_sound_speed_km_per_s": 3.57, "debye_temperature_K": 459, "minimum_lattice_thermal_conductivity_W_per_m_K": 1.2}, "structure": {"cell": {"a": 7.095, "b": 12.13, "c": 13.855, "beta": 90.73}, "sites": [["Li", "4e", 0, 0.232, 0.25], ["Li", "4e", 0, 0.7665, 0.25], ["Li", "8f", 0.036, 0.2332, 0.5095], ["Ba", "8f", 0.1833, 0.0268, 0.1206], ["P", "8f", 0.1788, 0.3948, 0.62], ["P", "8f", 0.2184, 0.3686, 0.1348], ["O", "8f", 0.0041, 0.3248, 0.6348], ["O", "8f", 0.0857, 0.274, 0.1118], ["O", "8f", 0.0895, 0.4806, 0.1219], ["O", "8f", 0.1224, 0.1138, 0.9362], ["O", "8f", 0.1732, 0.1107, 0.3002], ["O", "8f", 0.2173, 0.1352, 0.7603], ["O", "8f", 0.2387, 0.1258, 0.4789]], "relaxed_in": "r²SCAN", "starting_structure": "a measured one from the Crystallography Open Database"}, "ground_state": {"method": "r²SCAN", "program": "dft", "energy_above_hull_meV_per_atom": 0, "magnetic_order": "none"}, "run_times": {"this_property": ["r²SCAN relaxation in a fixed cell for the elastic constants, 9 runs (48 atoms, 32 k-points): from 26 s (4 steps) to 59 s (8 steps) on 16 vCPUs (AMD EPYC), summing to 6.8 min."]}}